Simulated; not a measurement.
{"material": "amorphous Ge₄₇Se₃₀Te₂₃", "nominal_atomic_percent": {"Ge": 47.0, "Se": 30.0, "Te": 23.0}, "how_its_cells_were_made": "A learned potential (a NEP) cooled 6 melts of about 100 atoms (starting temperature 1200 K) at 0.7 K/ps, under 0.3 GPa, and another, PET-MAD, annealed them. VASP, in r²SCAN+rVV10 without spin, then relaxed each glass's atoms and volume at 0 K. The melts were cooled under a load, which was chosen to bring six trial glasses near their measured densities. So fast a quench leaves more disorder than a real glass has, and the composition may really crystallise or unmix.", "cell": "Number 4 of 6. One cell's values scatter about the glass's.", "atoms_in_the_cell": {"Ge": 47, "Se": 30, "Te": 23}, "structure": {"method": "A learned potential's quench, last relaxed in r²SCAN+rVV10 by our DFT code.", "cubic_cell_side_angstrom": 14.066, "positions_angstrom": {"Ge": [[2.52, 13.25, 0.24], [2.3, 1.04, 7.9], [8.08, 4.96, 2.87], [10.17, 1.18, 13.69], [6.1, 4.81, 11.07], [3.66, 12.31, 7.44], [10.97, 4.88, 5.88], [8.67, 12.57, 11.04], [13.7, 12.04, 8.09], [1.97, 12.85, 10.71], [11.24, 11.73, 7.68], [4.05, 10.33, 10.35], [6.19, 7.35, 11.69], [6.75, 5.2, 6.96], [11.72, 11.78, 12.55], [6.02, 3.98, 1.72], [12.53, 4.14, 9.11], [2.41, 7.42, 9.3], [1.39, 12.12, 6.35], [13.08, 1.64, 6.57], [8.9, 12.29, 1.14], [8.48, 0.9, 4.2], [2.94, 8.56, 4.95], [9.38, 6.5, 8.98], [6.35, 0.57, 5.68], [12.23, 10.12, 10.8], [13.29, 13.4, 1.97], [4.15, 5.56, 2.53], [10.68, 11.73, 4.1], [12.64, 11.37, 0.73], [7.77, 13.59, 7.51], [0.52, 6.03, 3.38], [1.7, 2.92, 0.71], [12.14, 7.88, 1.28], [13.37, 8.71, 5.78], [6.41, 10.3, 5.98], [3.17, 4.98, 6.13], [2.08, 4.0, 11.08], [10.91, 1.95, 3.03], [5.41, 13.37, 10.29], [9.42, 5.04, 13.67], [5.92, 11.36, 13.44], [8.23, 8.28, 0.54], [12.78, 4.39, 11.76], [5.12, 1.73, 2.76], [1.46, 6.91, 13.53], [4.25, 3.55, 9.68]], "Se": [[7.34, 0.77, 9.53], [0.34, 2.52, 11.84], [0.69, 13.26, 12.86], [12.33, 13.44, 4.2], [10.69, 10.53, 2.02], [10.89, 3.05, 7.65], [0.13, 14.01, 9.34], [12.44, 1.39, 0.98], [10.96, 10.14, 5.85], [0.16, 10.15, 9.51], [3.56, 11.13, 13.71], [6.08, 7.25, 0.02], [1.31, 0.38, 5.64], [8.43, 12.32, 4.03], [10.19, 4.2, 1.89], [7.46, 1.15, 2.01], [10.3, 10.35, 9.4], [1.41, 6.89, 5.95], [9.51, 10.98, 12.94], [3.52, 0.82, 10.75], [1.56, 13.57, 2.41], [4.15, 5.8, 8.46], [7.39, 11.33, 7.99], [12.45, 7.48, 3.84], [3.77, 8.02, 11.4], [10.51, 3.25, 12.3], [10.23, 13.82, 7.27], [0.82, 6.0, 10.62], [0.01, 9.53, 0.83], [7.01, 10.62, 1.37]], "Te": [[9.25, 7.46, 11.45], [5.15, 6.44, 4.85], [2.59, 7.67, 2.1], [4.9, 2.42, 6.95], [7.13, 3.54, 13.31], [0.76, 3.47, 7.69], [8.4, 3.8, 5.19], [6.76, 13.74, 12.77], [4.86, 12.5, 5.02], [4.17, 9.62, 7.59], [12.85, 3.27, 4.37], [6.66, 10.15, 11.19], [2.51, 3.66, 3.3], [4.0, 1.35, 0.19], [12.02, 7.81, 11.94], [8.42, 7.52, 3.15], [13.52, 5.51, 0.67], [0.83, 10.51, 4.36], [8.21, 7.57, 6.95], [11.17, 0.01, 11.44], [11.95, 6.62, 8.29], [3.21, 4.79, 13.44], [8.14, 4.16, 9.39]]}}, "density": {"method": "The volume that VASP's r²SCAN+rVV10 gave after the learned potential's quench.", "known_error": "It was about 4% under the measured density in 32 chalcogenide glasses and films.", "g_per_cm3": 5.2}, "thermal_conductivity": {"method": "Calculated by the harmonic theory of Allen and Feldman, in r²SCAN+rVV10 without spin, by our plane-wave PAW DFT code. That relaxed the cell's atoms again at its volume, to 0.003 eV/Å, and found its force constants by perturbation theory, at 300 eV and Γ. They were interpolated to 4×4×4 wavevectors. The long-ranged forces of the Born charges are left out in this cell, where the filled and empty levels at that k-point, which may be a defect's, lie within 0.5 eV, and the levels there are smeared by 0.05 eV. A mode's diffusivity sums its couplings to the others by the heat flux, and we gave that sum's delta function a Gaussian's standard deviation of 0.36 meV, which is four spacings of the lower half of the modes. The modes have Bose–Einstein statistics, and the structure is frozen at every temperature. Anharmonicity, the long free paths of sound waves, any electrons' heat and a film's interfaces are left out.", "known_error": "It usually reads low, and it failed its check on changes. For about 35 chalcogenide glasses and films at room temperature, it gave a median of about 0.75 of the measured value, and 0.6 to 1.15 for eight in ten. Most bulk selenides read about 0.7, as did Ge₂Sb₂Te₅, the best-measured film, while one laboratory's films and two Te-rich glasses mostly read high. It followed the changes among bulk Ge–Ga–Se glasses, but among like tellurides it did worse than assuming none. Other temperatures are unchecked, and many such glasses soften or crystallise below 600 K.", "at_300_k_w_per_m_k": 0.197, "along_x_y_and_z_at_300_k_w_per_m_k": [0.209, 0.167, 0.214], "by_temperature_w_per_m_k": {"100 K": 0.179, "150 K": 0.19, "200 K": 0.194, "250 K": 0.196, "300 K": 0.197, "400 K": 0.198, "500 K": 0.198, "600 K": 0.199}}, "run_times": ["r²SCAN+rVV10 relaxation, perturbation theory and Allen–Feldman sums in our DFT code (100 atoms): 889 s on 16 vCPUs (AMD EPYC)."]}